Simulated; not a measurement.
{"formula": "Sc2RuIn", "space_group": "P4/mmm", "property": "core-level binding energy in X-ray photoemission", "of": {"line": "In 3d5/2"}, "method": {"name": "HSE06 without the valence electrons' spin–orbit coupling, with a core electron lifted to the Fermi level on one atom in a supercell of 32 atoms, and the valence electrons relaxed (ΔSCF)", "program": "dft", "known_error": "In our tests without moments, this calculation in HSE06 put 15 measured lines of elements past Ti too low by 0.4 to 2.8 eV, so only differences between one element's crystals should be set against measurements."}, "notes": ["The energies are the calculation's own, with no measured line to set their scale. In the supercell, the DFT code's search for a lower state of the electrons was off. Satellites, vibrations and surfaces are left out."], "structure": {"cell": {"a": 3.297, "c": 7.113}, "sites": [["Sc", "2g", 0, 0, 0.2117], ["Ru", "1c", 0.5, 0.5, 0], ["In", "1d", 0.5, 0.5, 0.5]], "relaxed_in": "r²SCAN", "starting_structure": "a measured one from the Crystallography Open Database"}, "values": {"binding_energy_from_the_fermi_level_eV": 441.14, "counted_from": "the Fermi level"}, "ground_state": {"method": "r²SCAN", "program": "dft", "energy_above_hull_meV_per_atom": 0, "magnetic_order": "none"}, "notes_on_the_results": {"notes": ["The same calculation in plain r²SCAN gives 443.48 eV. Part of that difference is the core's own, and alike in all of the element's crystals."]}, "run_times": {"this_property": ["HSE06 single point (4 atoms, 600 k-points): 1.9 min on 16 vCPUs (Intel Xeon).", "HSE06 ΔSCF core-level binding energy from a ground state and a spin-polarised core-hole run (32 atoms, 75 k-points): 23 min on 32 vCPUs (Intel Xeon).", "r²SCAN single point (4 atoms, 600 k-points): 5 s on 4 vCPUs (Intel Xeon).", "r²SCAN ΔSCF core-level binding energy from a ground state and a spin-polarised core-hole run (32 atoms, 75 k-points): 73 s on 16 vCPUs (Intel Xeon).", "Together these used 13 vCPU-hours."]}}